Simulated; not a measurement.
{"formula": "WFeB3", "space_group": "Cmcm", "property": "relaxed structure and formation energy", "method": {"name": "r²SCAN", "program": "our DFT code", "known_error": "On magnetic metals in our tests, it missed measured formation enthalpies by 0.08 eV per atom and volumes by 2% on average. Its competing phases and elements may have used any of our builds. Put on one zero, their energies agreed within 0.13 meV per atom in nine of ten, but about one magnetic run in fifty ended in another state."}, "notes": ["A learned potential took the relaxation's first steps, and DFT finished it. No distortion of lower symmetry was looked for, except any that an order of spins or orbitals brings, so the crystal may be unstable against one.", "The values with spin–orbit coupling rest on a further run, with no atom moved and the spins started along c. All the others leave it out. In our tests on six compounds, our DFT code and VASP differed by 0.01 eV per atom on average in the coupling's effect on the formation energy.", "The hull is built from a list of measured and predicted phases of these elements, in the same method. Most of those were relaxed by a learned potential and then loosely by DFT, which in a few left the potential's cell as it was.", "In our tests the cohesive energies of 22 transition metals missed by 0.4 eV per atom on average, and a compound carries its elements' errors in proportion.", "The states at the Fermi level are averaged over about 0.1 eV.", "A label such as B1 counts that element's sites, in the structure's order.", "The formation energy is relative to bcc W, ferromagnetic bcc Fe and α-rhombohedral B.", "Our list of phases has no other structure of this formula, so none was compared.", "r²SCAN puts the magnetic metals Cr, Fe and Co too low in energy beside many of their compounds, so one that has been made can seem unstable, most of all where that element is among its competing phases. In our tests, the formation energies of CoSb, Co₂P, Zr₂Co, HfCo₂, FeGe, FeSi and Cr₃Si lay about 0.1 to 0.2 eV per atom above measured ones, but those of Pt's alloys with Cr or Fe (CrPt₃, FePt, FePt₃ and Fe₃Pt) lay about as far below.", "r²SCAN can give a metal moments that are too large, or that the real one lacks, and can choose the wrong order."], "caution": "Some of these results are doubtful; see the notes after them.", "structure": {"cell": {"a": 3.132, "b": 17.968, "c": 3.005}, "sites": [["W", "4c", 0, 0.0744, 0.25], ["Fe", "4c", 0, 0.7968, 0.25], ["B", "4c", 0, 0.3725, 0.25], ["B", "4c", 0, 0.4744, 0.25], ["B", "4c", 0, 0.6815, 0.25]], "relaxed_in": "r²SCAN", "before_relaxation": {"source": "a calculated one from the Alexandria database", "space_group": "Cmcm", "cell": {"a": 3.138, "b": 17.869, "c": 3.031}, "sites": [["W", "4c", 0, 0.0765, 0.25], ["Fe", "4c", 0, 0.7977, 0.25], ["B", "4c", 0, 0.3698, 0.25], ["B", "4c", 0, 0.4745, 0.25], ["B", "4c", 0, 0.6841, 0.25]]}}, "values": {"formation_energy_eV_per_atom": -0.188, "energy_above_hull_meV_per_atom": 139, "cohesive_energy_eV_per_atom": 6.43, "band_gap_eV": 0.0, "states_at_fermi_level_per_eV_per_atom": 0.34, "unenhanced_sommerfeld_coefficient_mJ_per_K2_per_mol_of_atoms": 0.79, "density_g_per_cm3": 10.69, "volume_Å3_per_atom": 8.46, "magnetic_order": "antiferromagnetic", "kind_of_order_is_decided_in_this_method": true, "net_moment_μB_per_formula_unit": 0.0, "formation_energy_with_spin_orbit_eV_per_atom": -0.172, "band_gap_with_spin_orbit_eV": 0.0, "states_at_fermi_level_with_spin_orbit_per_eV_per_atom": 0.34, "dimensions_of_bonding": 3, "is_polar": false, "nearest_neighbours_Å": {"B–B": 1.76, "Fe–B": 2.07, "W–B": 2.34}, "neighbours": {"W": "12 B at 2.34 to 2.48 Å, 2 Fe at 2.76 Å and 6 W (2 at 3.01, 2 at 3.07 and 2 at 3.13 Å)", "Fe": "7 B (3 at 2.07 and 4 at 2.21 Å), 4 Fe at 2.75 Å and 2 W at 2.76 Å", "B1": "3 B (2 at 1.79 and 1 at 1.83 Å), 2 Fe at 2.07 Å and 4 W at 2.37 Å", "B2": "3 B (2 at 1.76 and 1 at 1.83 Å) and 6 W (4 at 2.34 and 2 at 2.38 Å)", "B3": "2 B at 1.79 Å (114° apart), 5 Fe (1 at 2.07 and 4 at 2.21 Å) and 2 W at 2.48 Å"}, "lowest_mixture_of_other_formulas": [{"formula": "WB2", "space_group": "P6_3/mmc", "share_of_atoms": 0.6, "formation_energy_eV_per_atom": -0.367, "structure_is_from": "our own calculations"}, {"formula": "FeB", "space_group": "Cmcm", "share_of_atoms": 0.4, "formation_energy_eV_per_atom": -0.265, "structure_is_from": "the Materials Project"}], "energy_above_that_mixture_meV_per_atom": 139}, "notes_on_the_results": {"notes": ["In its magnetic order, a distortion strains the crystal by up to 0.2% and shifts atoms by up to 0.01 Å, which is averaged out in the structure that is given."]}, "run_times": {"relaxation_and_ground_state": ["The learned potential PET-OMat, first guess at the structure, which DFT may not use (10 atoms): 10 s on 4 vCPUs (AMD EPYC).", "Our DFT code, r²SCAN single point, 9 runs (10 atoms): from 9 s (120 k-points, spin-polarised) to 27 s (324 k-points, spin-polarised, light settings) on 4 vCPUs (Intel Xeon), summing to 3.0 min.", "Our DFT code, r²SCAN single point, 12 runs (spin-polarised): from 8 s (20 atoms, 196 k-points, light settings) to 20 s (20 atoms, 504 k-points) on 16 vCPUs, summing to 2.3 min.", "Our DFT code, r²SCAN relaxation, 6 runs: from 6 s (10 atoms, 480 k-points, 7 steps) to 37 s (20 atoms, 216 k-points, spin-polarised, 6 steps) on 16 vCPUs (AMD EPYC), summing to 2.2 min.", "Our DFT code, r²SCAN single point with band energies (20 atoms, 504 k-points, bands at 382 k-points, spin-polarised): 33 s on 16 vCPUs (AMD EPYC).", "Our DFT code, r²SCAN single point with density of states (20 atoms, 120 k-points, 960-point k-mesh for the density of states, spin-polarised): 17 s on 16 vCPUs (AMD EPYC).", "Our DFT code, r²SCAN+SOC single point with density of states (20 atoms, 120 k-points, 960-point k-mesh for the density of states): 64 s on 16 vCPUs (AMD EPYC).", "Together these used 1.9 vCPU-hours."]}}